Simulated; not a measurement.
{"formula": "BeTe", "space_group": "F-43m", "property": "the band gap in LAK, TASK, mTASK or HLE17, semilocal stand-ins for a hybrid", "method": {"name": "a meta-GGA made for gaps, starting from the crystal as relaxed in r²SCAN", "program": "VASP 6.6.1", "settings": {"functional": "TASK"}, "run_in": "TASK", "in_general": "Each meta-GGA is self-consistent on the ground state's structure and magnetic order, without spin–orbit coupling. In our tests against measured gaps, mean errors for s–p semiconductors and wide-gap insulators were: TASK +0.1 and −0.5 eV, mTASK +0.4 and +0.5, LAK −0.2 and −2.4, HLE17 −0.3 and −1.7, and r²SCAN −0.6 and −2.5. All were low for oxides with empty d shells, and TASK averaged −0.7 in oxides and fluorides. VASP gives the levels, and our own scripts find the band edges. Any check in GPAW calls Libxc through a wrapper of our own for LAK and HLE17, and makes some of its PAW files afresh."}, "values": {"band_gap_in_TASK_in_eV": 3.11, "excess_of_the_least_direct_gap_over_the_band_gap_in_TASK_in_eV": 1.62}, "structure": {"cell": {"a": 5.658}, "sites": [["Be", "4a", 0, 0, 0], ["Te", "4c", 0.25, 0.25, 0.25]], "relaxed_in": "r²SCAN", "starting_structure": "a calculated one from the Materials Project"}, "notes_on_the_results": {"notes": ["Band gap in TASK, by VASP, on the structure that r²SCAN gave: 3.11 eV, indirect, from Γ to X. The least direct gap is 4.73 eV, at Γ.", "Band gap in r²SCAN itself, by our DFT code in the ground state: 2.37 eV, indirect, from Γ to X."]}, "run_times": {"this_calculation": ["VASP, TASK ground state and band-edge search (2 atoms, 6×6×6 k-mesh): 23 s on 16 vCPUs (AMD EPYC)."]}}